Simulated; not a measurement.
{"formula": "Pd3In", "space_group": "Pmmn", "property": "relaxed structure and formation energy", "method": {"name": "r²SCAN", "program": "dft", "known_error": "On alloys and other crystals with few anions or none in our tests, it missed measured formation enthalpies by 0.05 eV per atom and volumes by 1.5% on average. Its competing phases and elements may have used any of our builds. Put on one zero, their energies agreed within 0.13 meV per atom in nine of ten, but about one magnetic run in fifty ended in another state."}, "notes": ["A learned potential took the relaxation's first steps, and DFT finished it. No distortion of lower symmetry was looked for, except any that an order of spins or orbitals brings, so the crystal may be unstable against one.", "The hull is built from a list of measured and predicted phases of these elements, in the same method. Most of those were relaxed by a learned potential and then loosely by DFT, which in a few left the potential's cell as it was.", "In our tests the cohesive energies of 22 transition metals missed by 0.4 eV per atom on average, and a compound carries its elements' errors in proportion.", "The states at the Fermi level are averaged over about 0.1 eV.", "A label such as Pd1 counts that element's sites, in the structure's order.", "The formation energy is relative to fcc Pd (ferromagnetic in r²SCAN, unlike the real metal; the moments lower that metal by about 10 meV per Pd atom) and tetragonal In."], "values": {"formation_energy_eV_per_atom": -0.488, "energy_above_hull_meV_per_atom": 14, "cohesive_energy_eV_per_atom": 4.16, "band_gap_eV": 0.0, "states_at_fermi_level_per_eV_per_atom": 0.33, "unenhanced_sommerfeld_coefficient_mJ_per_K2_per_mol_of_atoms": 0.79, "density_g_per_cm3": 11.27, "volume_Å3_per_atom": 15.99, "magnetic_order": "none", "dimensions_of_bonding": 3, "is_polar": false, "nearest_neighbours_Å": {"Pd–Pd": 2.78, "Pd–In": 2.79}, "neighbours": {"Pd1": "8 Pd (2 at 2.78, 4 at 2.80 and 2 at 2.82 Å) and 4 In (2 at 2.89 and 2 at 2.91 Å) [anticuboctahedron]", "Pd2": "8 Pd at 2.78 to 2.92 Å and 4 In (2 at 2.79 and 2 at 2.81 Å) [anticuboctahedron]", "In": "12 Pd at 2.79 to 2.91 Å [anticuboctahedron]"}, "lowest_mixture_of_other_formulas": [{"formula": "Pd5In2", "space_group": "Pnma", "share_of_atoms": 0.583, "formation_energy_eV_per_atom": -0.526, "structure_is_by_analogy": true}, {"formula": "Pd4In", "space_group": "I4/m", "share_of_atoms": 0.417, "formation_energy_eV_per_atom": -0.414, "structure_is_from": "our own calculations"}], "energy_above_that_mixture_meV_per_atom": -9}, "measured": ["Measured on Pd3In (I4/mmm): formation enthalpy -212.6 kJ/mol (powder, 320 K, liquid-tin solution calorimetry).", "Measured on Pd3In (I4/mmm): formation enthalpy -212.6 kJ/mol, or -0.5509 eV/atom (powder, 320 K, liquid-tin solution calorimetry)."], "structure": {"origin_choice": 2, "cell": {"a": 4.613, "b": 5.813, "c": 4.77}, "sites": [["Pd", "2a", 0.25, 0.25, 0.1854], ["Pd", "4e", 0.25, 0.5014, 0.681], ["In", "2b", 0.25, 0.75, 0.1806]], "relaxed_in": "r²SCAN", "before_relaxation": {"source": "a calculated one from the Alexandria database", "space_group": "Pmmn", "origin_choice": 2, "cell": {"a": 4.669, "b": 5.82, "c": 4.852}, "sites": [["Pd", "2a", 0.25, 0.25, 0.181], ["Pd", "4e", 0.25, 0.5015, 0.6766], ["In", "2b", 0.25, 0.75, 0.1772]]}}, "notes_on_the_results": {"notes": ["The crystal lies 14 meV per atom above another structure of this formula, one from the Materials Project in space group I4/mmm. That structure has a formation energy of −0.503 eV per atom and 16.0 Å³ per atom, and is listed with 8 atoms in its primitive cell. On its own mesh of k-points, that structure's gap is zero in r²SCAN.", "No lower state came from starting with parallel spins."]}, "run_times": {"relaxation_and_ground_state": ["The learned potential PET-MAD, first guess at the structure, which DFT may not use (8 atoms): 14 s on 4 vCPUs (AMD EPYC).", "r²SCAN single point, 5 runs (8 atoms): from 12 s (240 k-points, light settings) to 29 s (672 k-points) on 4 vCPUs (Intel Xeon), summing to 94 s.", "r²SCAN relaxation, 2 runs (8 atoms): 5 s (300 k-points, 5 steps) and 10 s (672 k-points, 4 steps) on 16 vCPUs (AMD EPYC).", "r²SCAN single point with band energies (8 atoms, 360 k-points, bands at 300 k-points): 8 s on 16 vCPUs (AMD EPYC).", "Together these used 13 vCPU-minutes."]}}